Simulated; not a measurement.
{"formula": "BaSe3", "space_group": "P-42_1m", "property": "point defect", "of": {"defect": "interstitial H"}, "method": {"name": "r²SCAN+rVV10 supercell at one k-point, searched from several starting structures in PBEsol, corrected for its size, and set against HSE06's band edges", "program": "VASP 6.6.1, with our DFT code for the band edges and the permittivity, and pydefect 0.10.1 for the correction", "known_error": "This sort of defect wasn't checked systematically, but donors' levels deeper than 0.1 eV were 0.4 eV from measured ones on average, and anion vacancies' 0.6 eV; formation energies were 0.5 eV off for Schottky and Frenkel pairs, nearly all in halides, and a like calculation of neutral oxygen vacancies was 0.8 eV off."}, "notes": ["Charges from +1 to −1 were calculated, in a supercell of 48 atoms whose images lie 10.3 Å apart. There, at one mean-value k-point, away from Γ, VASP relaxed twelve defect structures with PBEsol, and then, with r²SCAN+rVV10, the best at each charge that the defect held. A relaxation stops, often at its first step in the second functional, once it is predicted to gain under 4 meV more in the first or 8 meV in the second, and that gain is counted. One that runs out of steps may have up to 50 meV left. The size correction (after Kumagai and Oba) uses a static permittivity of 12.3 to 13.9 by axis.", "H₂ is taken as no richer than at 1000 K and 1 bar, and all else is at 0 K.", "Only its likeliest places were calculated, so a lower one may have been missed. Only the nearest neighbours are listed, so longer bonds may be left out.", "The remaining notes are on the crystal's structure and ground state.", "The gap in r²SCAN+rVV10 is typically 20 to 30% too narrow, by our tests."], "caution": "The crystal's structure or ground state is in some doubt; see the notes after the results.", "values": {"host_band_gap_eV": 1.91, "stable_charges": [1, -1], "further_charges_may_be_stable": true, "transition_levels": [{"charges": "+1/-1", "above_valence_band_eV": 1.01, "below_conduction_band_eV": 0.9}], "formation_energy_with_fermi_level_at_valence_band_top_eV": {"+1": 0.6, "0": 1.67, "-1": 2.62}, "formation_energy_with_fermi_level_in_mid_gap_eV": 1.56, "growth_for_these_energies": {"favours_the_defect": "most", "chemical_potentials_from_elements_at_0_K_eV": {"H": -0.71}, "in_equilibrium_with": ["H₂ gas at 1000 K and 1 bar"]}, "capture_of_a_carrier": {"charge_before": 0, "captures": "electron", "zero_phonon_line_eV": 0.96, "relaxation_energy_eV": 0.82, "mean_phonon_energy_meV": null, "huang_rhys_factor": null, "classical_barrier_to_nonradiative_capture_eV": null, "emission_peak_if_radiative_eV": null, "emission_width_at_300_K_eV": null}}, "structure": {"cell": {"a": 7.297, "c": 4.233}, "sites": [["Ba", "2a", 0, 0, 0], ["Se", "2c", 0, 0.5, 0.1713], ["Se", "4e", 0.1917, 0.6917, 0.4848]], "relaxed_in": "r²SCAN+rVV10", "starting_structure": "a measured one from the Crystallography Open Database"}, "ground_state": {"method": "r²SCAN+rVV10", "program": "our DFT code", "energy_above_hull_meV_per_atom": 0, "magnetic_order": "none"}, "notes_on_the_results": {"notes": ["Aligned by the mean electrostatic potential, HSE06's valence-band top lies 0.35 eV below r²SCAN+rVV10's, and its conduction-band bottom 0.29 eV above r²SCAN+rVV10's, whose gap is 1.28 eV with the supercell's settings. Unless it is said below, a deep level stays put while those edges move, so its depth changes by that edge's shift.", "The level (+1/−1) takes more than one electron at once, but there the charge 0 lies 0.06 eV higher, so near that a negative U isn't shown.", "At a charge of +1, it has 1 Se at 1.47 Å. At a charge of −1, it has 1 Se at 1.54 Å.", "At a charge of 0 the defect can capture an electron from the conduction-band bottom, which frees 0.96 eV. The atoms then rearrange, by 12.3 amu^½ Å in mass-weighted distance, and give 0.82 eV to phonons, so the emission peaks at 0.14 eV. Of that relaxation, 0.11 eV is the correction for the cell's size, mostly for the ions' polarisation beyond it. The motion and its forces are only those within the cell. An atom moves by 1.5 Å or more, so that distance is too long if a like site lies nearer. By the forces that set off that motion, the phonons' mean energy is 20 meV, and so the Huang–Rhys factor is 41. That makes the band 0.30 eV wide at half its height in the cold, and 0.50 eV at 300 K. The two states' parabolas cross 0.01 eV up, which is the classical barrier to capture without light. Any error in HSE06's gap passes into these energies. This capture is at the level (0/−1), 0.95 eV above the valence-band top and 0.96 eV below the conduction-band bottom. That isn't among the levels above, since the state at a charge of 0 misses being stable by 0.06 eV where it comes nearest. In that state, with one unpaired electron and 50% of the atoms' spin on one Se, it has 1 Se at 1.49 Å. One pair of parabolas doesn't describe so long a move, so the phonons' energy, the Huang–Rhys factor and the barrier can't be trusted. By these energies so much of what the capture frees goes to phonons that it would hardly give light, so its peak and width are only for information. In our tests in GaN, this method's emission peaks were 0.15 to 0.9 eV too low.", "H is bonded at −1 as it is at +1, so it isn't a hydride there, and the two electrons are on the host.", "The remaining notes are on the crystal's structure and ground state.", "Learned potentials relaxed some other structures of this formula and put them higher, and DFT didn't calculate them, so one may still be lower."]}, "run_times": {"this_property": ["Our DFT code, r²SCAN single point, 2 runs (8 atoms): 6 s (48 k-points) and 14 s (160 k-points) on 4 vCPUs (Intel Xeon 6975P-C).", "Our DFT code, r²SCAN single point with band energies, 5 runs (8 atoms): from 6 s (48 k-points, bands at 6 k-points) to 34 s (48 k-points, bands at 47 k-points) on 4 vCPUs, summing to 68 s.", "Our DFT code, HSE06 single point with band energies (8 atoms, 64 k-points, bands at 1 k-point): 53 s on 16 vCPUs (AMD EPYC).", "Our DFT code, r²SCAN DFPT Γ-point phonons, permittivity and Born charges with their ground state (8 atoms, 90 k-points, further k-points of its own for the field's response): 52 s on 16 vCPUs (AMD EPYC).", "pydefect, finite-size charge corrections, 14 runs: 2 to 3 s each on 4 vCPUs, summing to 37 s.", "Its runs, timed or not, include those on the perfect crystal, and any on an element, but not those behind its hull of competing phases."]}}